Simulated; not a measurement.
{"formula": "Y2Pt3Al4Ge", "space_group": "P-4m2", "property": "Bader charges", "method": {"name": "r²SCAN, with Bader's analysis of the density", "program": "our DFT code", "known_error": "In our tests on over 100 crystals, our DFT code's and VASP's mean charges of an element differed by 0.01 e in the median, and by about 0.3 e at most, in perchlorates, where our DFT code's match a calculation with all the electrons."}, "notes": ["Sites are numbered by element in the order of the structure's list, and are given only where an element's atoms differ by 0.05 e or more.", "A Bader charge is not an oxidation state: in a salt it's usually smaller, and in an alloy it also counts how the atoms share the space.", "Our own script averages the atoms' charges, and gives any maximum of the density on a bond between two like atoms of a non-metal or metalloid to those atoms.", "Electrons between the atoms, as in an electride, count as an atom's unless the density has a maximum there.", "The values leave out spin–orbit coupling."], "values": {"mean_charges_e": {"Y": 1.78, "Pt": -3.2, "Al": 1.82, "Ge": -1.24}, "charges_of_unlike_sites_e": {"Pt1": -2.43, "Pt2": -3.58, "Al1": 1.88, "Al2": 1.86, "Al3": 1.76}, "mean_basin_volumes_Å3": {"Y": 15.8, "Pt": 33.5, "Al": 7.2, "Ge": 23.6}}, "structure": {"cell": {"a": 4.209, "c": 10.432}, "sites": [["Y", "2g", 0, 0.5, 0.2512], ["Pt", "1a", 0, 0, 0], ["Pt", "2g", 0, 0.5, 0.6318], ["Al", "1c", 0.5, 0.5, 0.5], ["Al", "1d", 0, 0, 0.5], ["Al", "2g", 0, 0.5, 0.8622], ["Ge", "1b", 0.5, 0.5, 0]], "relaxed_in": "r²SCAN", "starting_structure": "a calculated one from the Alexandria database"}, "ground_state": {"method": "r²SCAN", "program": "our DFT code", "energy_above_hull_meV_per_atom": 85, "magnetic_order": "none"}, "run_times": {"this_property": ["Our DFT code, r²SCAN single point with Bader charges (10 atoms, 486 k-points): 36 s on 4 vCPUs (Intel Xeon)."]}}